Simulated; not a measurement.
{"formula": "PtSb2", "space_group": "Pa-3", "property": "the band gap in LAK, TASK, mTASK or HLE17, semilocal stand-ins for a hybrid", "method": {"name": "a meta-GGA made for gaps, starting from the crystal as relaxed in r²SCAN", "program": "VASP 6.6.1", "settings": {"functional": "TASK"}, "run_in": "TASK", "in_general": "Each meta-GGA is self-consistent on the ground state's structure and magnetic order, without spin–orbit coupling. In our tests against measured gaps, mean errors for s–p semiconductors and wide-gap insulators were: TASK +0.1 and −0.5 eV, mTASK +0.4 and +0.5, LAK −0.2 and −2.4, HLE17 −0.3 and −1.7, and r²SCAN −0.6 and −2.5. All were low for oxides with empty d shells, and TASK averaged −0.7 in oxides and fluorides. VASP gives the levels, and our own scripts find the band edges. Any check in GPAW calls Libxc through a wrapper of our own for LAK and HLE17, and makes some of its PAW files afresh."}, "structure": {"cell": {"a": 6.504}, "sites": [["Pt", "4a", 0, 0, 0], ["Sb", "8c", 0.3754, 0.3754, 0.3754]], "relaxed_in": "r²SCAN", "starting_structure": "a measured one from the Crystallography Open Database"}, "values": {"band_gap_in_TASK_in_eV": 0, "excess_of_the_least_direct_gap_over_the_band_gap_in_TASK_in_eV": null}, "notes_on_the_results": {"notes": ["Band gap in TASK, by VASP, on the structure that r²SCAN gave: none, or under 0.05 eV, as the valence and conduction bands touch or nearly do. The valence bands' top is at a point near k = (0.23, 0, 0), and the conduction bands' bottom at R. Here k is in the reciprocal axes of the conventional cell.", "Band gap in r²SCAN itself, by our DFT code in the ground state: none, or under 0.05 eV, as the valence and conduction bands touch or nearly do. The valence bands' top is at a point near k = (0.23, 0, 0), and the conduction bands' bottom at R."]}, "run_times": {"this_calculation": ["VASP, TASK ground state and band-edge search (12 atoms, 5×5×5 k-mesh): 7.6 min on 16 vCPUs (AMD EPYC)."]}}